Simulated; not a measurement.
{"material": "amorphous Hf₇₄Ti₂₆ oxide", "family": "amorphous high-κ oxides", "design": {"base": "Hf", "second": "Ti", "second_percent": 26, "third": null, "third_percent": 0, "fourth": null, "fourth_percent": 0, "nitrogen": 0}, "nominal_atomic_percent": {"Hf": 24.67, "O": 66.67, "Ti": 8.67}, "method": "The learned potential PET-MAD-S 1.6 cooled 6 melts of about 102 atoms (starting temperature 4100 to 4500 K) at 90 to 99 K/ps, with its pressure corrected to DFT's, to 45% of their starting temperature, and then to 300 K in a few ps. r²SCAN+rVV10 then relaxed each glass's atoms and volume at 0 K. Springs kept the hot anions from pairing. So fast a quench leaves more disorder than a real glass has, and the composition may really crystallise or unmix. VASP then calculated the cells in r²SCAN+rVV10 at one k-point, without spin. A cell counts as relaxed if no force is over 0.15 eV/Å. A learned potential proposes how the ions follow a strain or a field, and directions in which it slides are pinned. That can leave one cell's modulus a fifth too high. The moduli are Voigt's averages, an upper bound. Neighbours are counted within 1.32 times the cation's usual distance to its three nearest anions, and their means are over the cations. The mean bond length averages each kind of bond's median. The formation energy is from the elements' crystals and molecules, whose runs had their own cutoff and k-meshes, with no correction. The electrons' responses are plain r²SCAN's. The spectrum is of independent electrons on a finer mesh, with the empty bands raised by HSE06's shift. Tauc's line is fitted where α is 30,000 to 200,000 per cm, and no gap is given where it ends well below the cells' lowest transitions. The index is at 633 nm, from ε∞ in a finite field, with that spectrum's dispersion.", "check_against_measurements": {"summary": "Against measurements on dense films and bulk glasses of oxides and oxynitrides, this method's mean error, and its root-mean-square error in a change, were: density 1% low and 5% (45 cases); Young's modulus 18% low and 21% (29 cases); index 1% high and 3% (34 cases); dielectric constant κ 3% low and 37% (76 cases); Tauc gap 13% low and 23% (31 cases, and 1 with no value). Over amorphous materials of all sorts, they were 1% high and 2% for 50 bond lengths, and 1% high and 13% for 53 coordination numbers. No formation energy or thermal conductivity was compared.", "properties": {"density": {"bar": "met", "least_change_taken_as_resolved": "12%"}, "Young's modulus": {"bar": "missed, with an error in a change of 21% (23% among films), against a bar of 11% and 64% for predicting no change", "least_change_taken_as_resolved": "26%"}, "refractive index": {"bar": "missed, with an error in a change of 4.1% among films, against a bar of 3.5% and 19% for predicting no change", "least_change_taken_as_resolved": "7%"}, "dielectric constant κ": {"bar": "missed, with an error in a change of 37% (45% among films), against a bar of 15% and 90% for predicting no change", "least_change_taken_as_resolved": "57%"}, "Tauc gap": {"bar": "missed, with an error in a change of 23%, against a bar of 9% and 39% for predicting no change", "least_change_taken_as_resolved": "26%"}, "mean bond length": {"bar": "missed, with an error in a change of 2.7% among films, against a bar of 2% and 22% for predicting no change", "least_change_taken_as_resolved": "4%"}, "mean coordination number": {"bar": "missed, with an error in a change of 13% (15% among films), against a bar of 10% and 69% for predicting no change", "least_change_taken_as_resolved": "17%"}}}, "density_g_per_cm3": {"mean": 8.187, "standard_error": 0.055, "cells": 6}, "youngs_modulus_gpa": {"mean": 141.782, "standard_error": 2.004, "cells": 6}, "refractive_index": {"mean": 2.184, "standard_error": 0.009, "cells": 4}, "static_dielectric_constant": {"mean": 21.763, "standard_error": 1.14, "cells": 4}, "tauc_gap_ev": {"mean": 4.228, "standard_error": 0.063, "cells": 4}, "mean_coordination": {"mean": 6.31, "standard_error": 0.02, "cells": 6}, "mean_bond_length_angstrom": {"mean": 2.07, "standard_error": 0.001, "cells": 6}, "formation_energy_ev_per_atom": {"mean": -3.615, "standard_error": 0.007, "cells": 6}, "reuss_lower_bound_on_youngs_modulus_gpa": 127.232, "neighbours": {"Hf": {"O": {"number": 6.587, "median_distance_angstrom": 2.111}}, "O": {"Hf": {"number": 2.433, "median_distance_angstrom": 2.111}, "Ti": {"number": 0.722, "median_distance_angstrom": 1.933}}, "Ti": {"O": {"number": 5.528, "median_distance_angstrom": 1.933}}}, "spectrum": {"note": "Near and below the gap it includes the defect states that so fast a quench leaves.", "photon_energy_ev": [3.2, 3.7, 4.2, 4.7, 5.2, 5.7, 6.2, 6.7, 7.2], "epsilon_2": [0.0, 0.005, 0.042, 0.358, 1.231, 2.215, 2.799, 3.217, 4.082]}, "notes_on_the_results": {"remarks": ["HSE06's highest filled and lowest empty levels at Γ, which may be a defect's, lie 4.17, 3.58, 4.22, 4.43 eV apart in the cells. It puts the six levels on each side of the gap 1.22 eV further apart, on average, than r²SCAN does.", "Tauc's line is fitted to the cells' mean r²SCAN spectrum of independent electrons, raised by that much, where α is 30,000 to 200,000 cm⁻¹. α first reaches 10,000 cm⁻¹ at 4.45 eV and 100,000 cm⁻¹ at 5.15 eV.", "The cells' own indices are 2.188, 2.188, 2.158, 2.202, and those cells' mean density is 8.225 g/cm³."]}, "run_times": ["melt and quench on the learned potential PET-MAD-S 1.6 (with VASP's single points, to correct its pressure), 5 runs (102 atoms): 5,267 to 8,863 s each on 4 vCPUs (Intel Xeon).", "r²SCAN+rVV10 relaxation in VASP, 6 runs (99 to 102 atoms): 374 to 1,649 s each on 16 vCPUs (AMD EPYC, Intel Xeon).", "r²SCAN response to a field in VASP, 4 runs (99 to 102 atoms): 956 to 2,275 s each on 16 vCPUs (AMD EPYC, Intel Xeon).", "r²SCAN+rVV10 force constants in VASP, 4 runs (99 to 102 atoms): 654 to 2,496 s each on 16 vCPUs (AMD EPYC, Intel Xeon).", "r²SCAN+rVV10 elastic constants in VASP, 6 runs (99 to 102 atoms): 1,100 to 1,290 s each on 16 vCPUs (AMD EPYC, Intel Xeon).", "HSE06 levels in VASP, 4 runs (99 to 102 atoms): 281 to 461 s each on 16 vCPUs (AMD EPYC).", "r²SCAN optical spectrum in VASP, 4 runs (99 to 102 atoms): 644 to 1,222 s each on 16 vCPUs (AMD EPYC).", "melt and quench on the learned potential PET-MAD-S 1.6 (99 atoms): 8,098 s on 4 vCPUs (AMD EPYC)."]}